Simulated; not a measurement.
{"material": "amorphous Y₇₀Al₁₁Zr₁₀Hf₉ oxide", "nominal_atomic_percent": {"Al": 4.24, "Hf": 3.47, "O": 61.46, "Y": 26.97, "Zr": 3.85}, "how_its_cells_were_made": "The learned potential PET-MAD-S 1.6 cooled 6 melts of about 101 atoms (starting temperature 3400 to 4300 K) at 75 to 94 K/ps, with its pressure corrected to DFT's, to 45% of their starting temperature, and then to 300 K in a few ps. VASP, in r²SCAN+rVV10 without spin, then relaxed each glass's atoms and volume at 0 K. Springs kept the hot anions from pairing. So fast a quench leaves more disorder than a real glass has, and the composition may really crystallise or unmix.", "cell": "Number 5 of 6. One cell's values scatter about the glass's.", "atoms_in_the_cell": {"Al": 4, "Hf": 3, "O": 62, "Y": 28, "Zr": 4}, "structure": {"method": "A learned potential's quench, last relaxed in r²SCAN+rVV10 by our DFT code.", "cubic_cell_side_angstrom": 11.196, "positions_angstrom": {"Al": [[7.11, 6.03, 5.92], [6.55, 7.87, 3.67], [3.8, 2.87, 8.92], [5.68, 3.74, 4.24]], "Hf": [[1.87, 11.14, 7.91], [0.9, 8.25, 1.89], [0.42, 0.81, 1.69]], "O": [[4.37, 1.32, 3.79], [10.73, 4.26, 8.52], [0.86, 6.35, 2.86], [3.13, 3.43, 7.42], [3.99, 4.17, 4.3], [9.44, 5.96, 1.03], [2.03, 0.94, 0.22], [2.67, 8.49, 2.74], [5.09, 9.89, 4.91], [2.87, 9.23, 7.47], [4.39, 9.78, 10.44], [5.21, 7.11, 2.76], [10.36, 0.87, 3.31], [3.34, 7.36, 5.53], [0.19, 5.63, 6.08], [2.56, 0.31, 6.0], [1.8, 0.59, 3.1], [8.42, 2.62, 9.35], [8.4, 9.97, 5.27], [6.29, 0.54, 11.05], [6.9, 4.93, 4.53], [4.39, 6.71, 10.77], [9.02, 10.57, 0.92], [8.54, 4.25, 6.53], [1.16, 9.95, 9.42], [10.21, 8.53, 2.69], [5.22, 8.03, 8.41], [9.58, 4.54, 3.64], [7.57, 1.02, 3.7], [4.38, 10.6, 1.73], [1.78, 2.76, 4.86], [6.94, 5.09, 0.09], [8.91, 3.14, 1.09], [0.35, 4.79, 10.99], [6.86, 8.3, 10.84], [6.9, 9.25, 2.54], [0.02, 8.45, 5.35], [10.66, 7.56, 7.92], [8.07, 1.51, 6.72], [9.03, 10.73, 9.14], [10.64, 1.14, 10.9], [5.91, 2.63, 5.68], [10.57, 2.36, 6.02], [10.11, 8.37, 10.85], [5.42, 3.34, 9.36], [8.71, 6.13, 9.17], [6.46, 5.49, 7.47], [0.93, 2.8, 1.64], [2.98, 3.62, 10.28], [0.94, 1.78, 8.34], [1.54, 7.56, 0.13], [6.21, 7.5, 5.39], [3.33, 4.79, 1.7], [8.02, 7.0, 3.16], [3.54, 1.06, 9.0], [5.93, 10.32, 7.4], [4.35, 2.07, 1.07], [6.12, 3.37, 2.53], [8.71, 6.91, 6.02], [0.57, 10.09, 1.08], [11.19, 10.92, 6.97], [1.91, 6.58, 8.82]], "Y": [[8.56, 8.06, 1.12], [8.39, 1.31, 11.15], [6.9, 3.28, 7.68], [3.35, 6.32, 3.56], [6.73, 0.14, 5.65], [3.12, 8.3, 9.47], [1.44, 7.44, 6.69], [2.9, 2.77, 2.74], [5.12, 8.57, 1.09], [3.39, 10.41, 3.7], [11.11, 6.78, 9.88], [8.8, 2.79, 4.86], [0.99, 3.7, 6.82], [7.77, 4.94, 2.32], [9.04, 4.44, 10.51], [9.76, 9.19, 6.74], [6.35, 6.47, 9.5], [6.45, 10.03, 9.46], [8.87, 10.44, 3.19], [10.97, 4.59, 1.97], [0.6, 0.88, 5.01], [2.52, 5.61, 11.05], [0.98, 2.69, 10.37], [3.71, 2.21, 5.74], [5.9, 1.01, 2.28], [9.82, 1.45, 7.97], [10.1, 6.84, 4.22], [5.1, 3.98, 0.4]], "Zr": [[9.68, 5.66, 7.38], [4.77, 8.64, 6.5], [3.89, 0.47, 11.08], [10.59, 10.22, 10.47]]}}, "density": {"method": "The volume that VASP's r²SCAN+rVV10 gave after the learned potential's quench.", "known_error": "It was 4% from the measured density (root mean square) in 45 oxide glasses and dense films.", "g_per_cm3": 5.31}, "thermal_conductivity": {"method": "Calculated by the harmonic theory of Allen and Feldman, in r²SCAN+rVV10 without spin, by our plane-wave PAW DFT code. That relaxed the cell's atoms again at its volume, to 0.003 eV/Å, and found its force constants by perturbation theory, at 500 eV and Γ. They were interpolated to 4×4×4 wavevectors, with the long-ranged forces of the Born charges. A mode's diffusivity sums its couplings to the others by the heat flux, and we gave that sum's delta function a Gaussian's standard deviation of 1 meV, which is four spacings of the lower half of the modes. The modes have Bose–Einstein statistics, and the structure is frozen at every temperature. Anharmonicity, the long free paths of sound waves, any electrons' heat and a film's interfaces are left out.", "known_error": "It usually reads low, and it failed its check on films. For about 55 bulk oxide glasses at room temperature, it gave a median 0.8 of the measured value, and 0.65 to 1.1 for eight in ten. About a quarter of those were measured as diffusivities, which we multiplied by our own heat capacities. For 19 oxide and nitride films the median was 0.8 too, but that range was 0.5 to 1.6, and it predicted the changes between one laboratory's films no better than assuming none. In–Zn and In–Ga–Zn oxides read 0.45 to 0.75, and no oxide of Hf or Zr could be checked. Other temperatures are nearly unchecked, and the cold values can be much lower still, as Si₃N₄'s was at 100 K.", "at_300_k_w_per_m_k": 0.892, "along_x_y_and_z_at_300_k_w_per_m_k": [0.88, 0.869, 0.927], "by_temperature_w_per_m_k": {"100 K": 0.461, "150 K": 0.637, "200 K": 0.757, "250 K": 0.838, "300 K": 0.892, "400 K": 0.957, "500 K": 0.992, "600 K": 1.01}}, "dielectric_response": {"method": "Perturbation theory in r²SCAN+rVV10 by our DFT code, on a shifted 2×2×2 mesh, with the ions' part from the harmonic modes at Γ. One soft mode can dominate that part in a cell.", "known_error": "These weren't themselves checked against measurements. In 356 oxide cells both constants were a median 2% above those of a method in VASP, whose static constant erred by about 25% against measured oxides. That one was 1.6 to 1.8 times too high for five of nine films with much La or Zr, and only 0.4 to 0.6 of the four highest measured constants, those of Nb₂O₅, SrTa₂O₆, LaLuO₃ and a bismuth borate.", "electronic_dielectric_constant": 3.92, "static_dielectric_constant": 20.6, "mean_born_charges_e": {"Al": 2.77, "Hf": 4.81, "O": -2.42, "Y": 3.74, "Zr": 4.91}}, "run_times": ["r²SCAN+rVV10 relaxation, perturbation theory with a field and Allen–Feldman sums in our DFT code (101 atoms): 627 s on 16 vCPUs (AMD EPYC)."]}